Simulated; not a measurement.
{"formula": "C3H9Li2NO7S", "space_group": "P-1", "property": "electric field gradients and quadrupole couplings", "method": {"name": "r²SCAN+rVV10", "program": "dft", "known_error": "In our tests on 74 crystals, 83 quadrupole couplings of various elements lay typically 10% from the measured ones, and within 25% four times in five, though small ones can be far off."}, "notes": ["The gradients are for atoms at rest. Vzz is the tensor's principal value of largest size. A coupling is the size of eQVzz/h, for the isotope's tabulated quadrupole moment Q (Stone, IAEA, INDC(NDS)-0833, 2021). A site's number counts its element's sites in the structure's order.", "Our tests had no ²H, and no ¹⁴N in a molecule. Where water or a CH₃, NH₃ or NH₄ group turns, a measured coupling is an average, and can be far smaller.", "The remaining notes are on the crystal's structure and ground state.", "The gap in r²SCAN+rVV10 is typically 20 to 30% too narrow, by our tests."], "caution": "Some of these results are doubtful; see the notes after them.", "structure": {"cell": {"a": 5.042, "b": 9.227, "c": 9.647, "alpha": 63.76, "beta": 82.8, "gamma": 86.25}, "sites": [["Li", "2i", 0.2289, 0.249, 0.1909], ["Li", "2i", 0.2389, 0.882, 0.9109], ["C", "2i", 0.258, 0.702, 0.4609], ["C", "2i", 0.2958, 0.8131, 0.6553], ["C", "2i", 0.4389, 0.733, 0.5585], ["O", "2i", 0.0518, 0.8487, 0.6428], ["O", "2i", 0.1362, 0.1697, 0.045], ["O", "2i", 0.221, 0.476, 0.1053], ["O", "2i", 0.1968, 0.3879, 0.7824], ["O", "2i", 0.2783, 0.1119, 0.8244], ["O", "2i", 0.4204, 0.7594, 0.0898], ["O", "2i", 0.4299, 0.8398, 0.7437], ["N", "2i", 0.1771, 0.8583, 0.3352], ["H", "2i", 0.0342, 0.8449, 0.2738], ["H", "2i", 0.0536, 0.5217, 0.1333], ["H", "2i", 0.0779, 0.6398, 0.5313], ["H", "2i", 0.0975, 0.9377, 0.3786], ["H", "2i", 0.3592, 0.631, 0.4046], ["H", "2i", 0.3422, 0.9098, 0.258], ["H", "2i", 0.352, 0.5524, 0.0976], ["H", "2i", 0.3919, 0.1916, 0.5142], ["H", "2i", 0.5227, 0.6187, 0.6388], ["S", "2i", 0.2963, 0.2302, 0.8896]], "relaxed_in": "r²SCAN+rVV10", "starting_structure": "a measured one from the Crystallography Open Database"}, "values": {"sites": {"Li1": {"Vzz_1e21_V_per_m2": 0.092, "asymmetry": 0.57, "isotope": "7Li", "quadrupole_coupling_size_MHz": 0.089, "highest_NQR_line_MHz": 0.047}, "Li2": {"Vzz_1e21_V_per_m2": -0.041, "asymmetry": 0.39, "isotope": "7Li", "quadrupole_coupling_size_MHz": 0.04, "highest_NQR_line_MHz": 0.021}, "C1": {"Vzz_1e21_V_per_m2": 3.88, "asymmetry": 0.26}, "C2": {"Vzz_1e21_V_per_m2": 4.21, "asymmetry": 0.33}, "C3": {"Vzz_1e21_V_per_m2": 0.77, "asymmetry": 0.91}, "O1": {"Vzz_1e21_V_per_m2": -13.5, "asymmetry": 0.46, "isotope": "17O", "quadrupole_coupling_size_MHz": 8.38, "highest_NQR_line_MHz": 2.42}, "O2": {"Vzz_1e21_V_per_m2": 13.6, "asymmetry": 0.07, "isotope": "17O", "quadrupole_coupling_size_MHz": 8.42, "highest_NQR_line_MHz": 2.52}, "O3": {"Vzz_1e21_V_per_m2": -13.8, "asymmetry": 0.8, "isotope": "17O", "quadrupole_coupling_size_MHz": 8.56, "highest_NQR_line_MHz": 2.34}, "O4": {"Vzz_1e21_V_per_m2": 13.0, "asymmetry": 0.07, "isotope": "17O", "quadrupole_coupling_size_MHz": 8.03, "highest_NQR_line_MHz": 2.41}, "O5": {"Vzz_1e21_V_per_m2": 13.3, "asymmetry": 0.12, "isotope": "17O", "quadrupole_coupling_size_MHz": 8.23, "highest_NQR_line_MHz": 2.46}, "O6": {"Vzz_1e21_V_per_m2": 13.3, "asymmetry": 0.07, "isotope": "17O", "quadrupole_coupling_size_MHz": 8.22, "highest_NQR_line_MHz": 2.46}, "O7": {"Vzz_1e21_V_per_m2": -12.5, "asymmetry": 0.66, "isotope": "17O", "quadrupole_coupling_size_MHz": 7.73, "highest_NQR_line_MHz": 2.16}, "N": {"Vzz_1e21_V_per_m2": 1.83, "asymmetry": 0.22, "Vzz_axis": "towards a neighbouring C", "isotope": "14N", "quadrupole_coupling_size_MHz": 0.907, "highest_NQR_line_MHz": 0.73}, "H1": {"Vzz_1e21_V_per_m2": 2.73, "asymmetry": 0.03, "isotope": "2H", "quadrupole_coupling_size_MHz": 0.188, "highest_NQR_line_MHz": 0.143}, "H2": {"Vzz_1e21_V_per_m2": 3.48, "asymmetry": 0.14, "isotope": "2H", "quadrupole_coupling_size_MHz": 0.24, "highest_NQR_line_MHz": 0.189}, "H3": {"Vzz_1e21_V_per_m2": 2.74, "asymmetry": 0.06, "isotope": "2H", "quadrupole_coupling_size_MHz": 0.189, "highest_NQR_line_MHz": 0.145}, "H4": {"Vzz_1e21_V_per_m2": 2.8, "asymmetry": 0.02, "isotope": "2H", "quadrupole_coupling_size_MHz": 0.194, "highest_NQR_line_MHz": 0.146}, "H5": {"Vzz_1e21_V_per_m2": 2.71, "asymmetry": 0.07, "isotope": "2H", "quadrupole_coupling_size_MHz": 0.187, "highest_NQR_line_MHz": 0.144}, "H6": {"Vzz_1e21_V_per_m2": 2.95, "asymmetry": 0.02, "isotope": "2H", "quadrupole_coupling_size_MHz": 0.204, "highest_NQR_line_MHz": 0.154}, "H7": {"Vzz_1e21_V_per_m2": 3.96, "asymmetry": 0.1, "isotope": "2H", "quadrupole_coupling_size_MHz": 0.274, "highest_NQR_line_MHz": 0.212}, "H8": {"Vzz_1e21_V_per_m2": 2.73, "asymmetry": 0.03, "isotope": "2H", "quadrupole_coupling_size_MHz": 0.189, "highest_NQR_line_MHz": 0.143}, "H9": {"Vzz_1e21_V_per_m2": 2.72, "asymmetry": 0.05, "isotope": "2H", "quadrupole_coupling_size_MHz": 0.188, "highest_NQR_line_MHz": 0.144}, "S": {"Vzz_1e21_V_per_m2": -1.71, "asymmetry": 0.42, "isotope": "33S", "quadrupole_coupling_size_MHz": 2.88, "highest_NQR_line_MHz": 1.48}}}, "ground_state": {"method": "r²SCAN+rVV10", "program": "dft", "energy_above_hull_meV_per_atom": 60, "magnetic_order": "none"}, "notes_on_the_results": {"notes": ["By Löwdin's projections, N's p orbital along the axis of Vzz holds 1.27 electrons, and the two across it 1.40 each on average. These counts move charge from anions to cations, so they compare only between sites with like neighbours, and to about 0.03 electron. In our tests an imbalance of under 0.2 electron followed the gradient poorly.", "Where the asymmetry is near 1, Vzz's sign and axis say little.", "The remaining notes are on the crystal's structure and ground state.", "The crystal's relaxation moved far from the starting structure.", "Its volume ends 5% smaller than in the measured structure from which it began. The calculation leaves out thermal and zero-point expansion."]}, "run_times": {"this_property": ["r²SCAN+rVV10 single point with electric field gradients (46 atoms, 112 k-points): 19 s on 16 vCPUs (AMD EPYC).", "r²SCAN+rVV10 single point (46 atoms, 112 k-points): 29 s on 16 vCPUs (AMD EPYC).", "Together these used 13 vCPU-minutes."]}}